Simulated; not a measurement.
{"formula": "LiCuU2O2Se2", "space_group": "P-4m2", "property": "Bader charges", "method": {"name": "r²SCAN, with Bader's analysis of the density", "program": "our DFT code", "known_error": "In our tests on over 100 crystals, our DFT code's and VASP's mean charges of an element differed by 0.01 e in the median, and by about 0.3 e at most, in perchlorates, where our DFT code's match a calculation with all the electrons."}, "notes": ["A Bader charge is not an oxidation state: in a salt it's usually smaller, and in an alloy it also counts how the atoms share the space.", "Our own script averages the atoms' charges, and gives any maximum of the density on a bond between two like atoms of a non-metal or metalloid to those atoms.", "The values leave out spin–orbit coupling.", "The remaining notes are on the crystal's structure and ground state.", "A partly filled 5f shell has several states in r²SCAN, and a calculation can end in one that is up to 0.1 eV per atom above the lowest, with another gap and another ranking of the magnetic orders.", "The ground state's moments on uranium are the spins alone, without the orbital moments that spin–orbit coupling brings. The real moments on uranium, and their order, may be quite different, or they may vanish.", "r²SCAN puts the filled 5f levels of uranium too high and the empty ones too low, so the real gap may be much wider than r²SCAN's.", "With spin–orbit coupling a gap in r²SCAN is usually too narrow, so it needn't be nearer the real one than the gap without.", "r²SCAN can choose the wrong magnetic order, or give one to a crystal that really has none."], "caution": "The crystal's structure or ground state is in some doubt; see the notes after the results.", "structure": {"cell": {"a": 3.971, "c": 8.787}, "sites": [["Li", "1a", 0, 0, 0], ["Cu", "1b", 0.5, 0.5, 0], ["U", "2g", 0, 0.5, 0.3553], ["O", "1c", 0.5, 0.5, 0.5], ["O", "1d", 0, 0, 0.5], ["Se", "2g", 0, 0.5, 0.8273]], "relaxed_in": "r²SCAN", "starting_structure": "a calculated one from the Open Quantum Materials Database"}, "values": {"mean_charges_e": {"Li": 0.87, "Cu": 0.24, "U": 2.06, "O": -1.35, "Se": -1.26}, "mean_basin_volumes_Å3": {"Li": 3.3, "Cu": 15.1, "U": 19.9, "O": 12.0, "Se": 28.2}}, "ground_state": {"method": "r²SCAN", "program": "our DFT code", "energy_above_hull_meV_per_atom": 123, "magnetic_order": "antiferromagnetic"}, "notes_on_the_results": {"notes": ["The remaining notes are on the crystal's structure and ground state.", "The ground state's band edges weren't searched for again with spin–orbit coupling, so its gap with that may be too wide."]}, "run_times": {"this_property": ["Our DFT code, r²SCAN single point with Bader charges (32 atoms, 96 k-points, spin-polarised): 4.1 min on 16 vCPUs (Intel Xeon)."]}}